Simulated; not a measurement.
{"formula": "HfAuSi", "space_group": "Pnma", "property": "Mössbauer parameters", "of": {"nucleus": "197Au"}, "method": {"name": "r²SCAN", "program": "dft", "known_error": "Those of linear gold(I) were 11 to 38% too small, and those of square-planar gold(III) up to 1.9 mm/s off, most of all where the measured one is near zero."}, "notes": ["Spin–orbit coupling is left out, which can move the gradients at and beside Hf and Au. In our tests it moved some heavy elements' by next to nothing, and Bi's in Bi₂Se₃ by over half.", "The line was fitted to shifts from −1.47 to +2.45 mm/s, so one outside that range may be further off."], "structure": {"cell": {"a": 6.646, "b": 4.003, "c": 7.659}, "sites": [["Hf", "4c", 0.0158, 0.25, 0.1814], ["Au", "4c", 0.1691, 0.25, 0.5778], ["Si", "4c", 0.2702, 0.25, 0.8895]], "relaxed_in": "r²SCAN", "starting_structure": "a calculated one from the Alexandria database"}, "values": {"sites": {"Au": {"isomer_shift_mm_per_s": null, "quadrupole_splitting_mm_per_s": 1.21, "Vzz_1e21_V_per_m2": 11.1, "asymmetry": 0.41, "Vzz_axis": "at 40° to its shortest bond (to Si)"}}}, "ground_state": {"method": "r²SCAN", "program": "dft", "energy_above_hull_meV_per_atom": 33, "magnetic_order": "none"}, "notes_on_the_results": {"notes": ["The parameters are for atoms at rest. Velocities are for the γ ray of 77.3 keV. The splitting has the sign of eQVzz, for the ground level's tabulated quadrupole moment Q of +547 mb (Stone, IAEA, INDC(NDS)-0833, 2021).", "At Au the isomer shift comes out as +3.23 mm/s.", "By Löwdin's projections in the DFT code, Au's d orbitals hold 9.49 electrons, and dxy + dx²−y² − (dxz + dyz)/2 − dz² is −0.04, with z along the axis of Vzz. These counts move charge from anions to cations, so they compare only between sites with like neighbours, and to about 0.03 electron. A positive imbalance makes Vzz more positive, but uneven p orbitals, which aren't counted, often outweigh it.", "The isomer shift is against a source in Pt, from the density at the nucleus by a straight line that is fitted to the measured shifts of 12 sites. It misses those by nearly a fifth of their range, so the shift isn't given as a value."]}, "run_times": {"this_property": ["r²SCAN single point with electric field gradients (12 atoms, 896 k-points): 94 s on 4 vCPUs (Intel Xeon).", "r²SCAN single point with electric field gradients on a coarser k-mesh as a check (12 atoms, 450 k-points): 68 s on 4 vCPUs (Intel Xeon).", "r²SCAN single point (12 atoms, 450 k-points): 16 s on 16 vCPUs (Intel Xeon).", "Together these used 15 vCPU-minutes."]}}